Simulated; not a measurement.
{"formula": "BaGaAsO", "space_group": "P6_3mc", "property": "dielectric response", "method": {"name": "r²SCAN perturbation theory, at 0 K", "program": "dft", "known_error": "In our tests against measurements, in r²SCAN, electronic permittivities of main-group and closed-shell compounds were typically 4% too high (65 crystals), and static ones under 20 were 4% off (85, mostly measured at room temperature)."}, "notes": ["In our tests on crystals that have gaps under 1.5 eV and no Pb or Bi, the electronic permittivity was up to 40% off.", "The indices and the reflectance, at normal incidence, hold well below the gap and above the vibrations, and the polarisability is by Clausius and Mossotti's relation. A single permittivity is a mean over directions, and the single index and the reflectance follow from the mean electronic permittivity. The principal indices are listed lowest first, and the birefringence is their spread.", "Tensors have x along a and y in the plane of a and b, and a Born tensor is that of the atom at its site's listed position, with a row for each direction of the field.", "The listed frequencies are harmonic, at Γ and transverse, with each degenerate set given once. Stability away from Γ wasn't calculated.", "The static permittivity is for a cell that keeps its shape, so it leaves out any part from a piezoelectric strain.", "The remaining notes are on the crystal's structure and ground state.", "The gap in r²SCAN is typically 20 to 30% too narrow, by our tests."], "caution": "Some of these results are doubtful; see the notes after them.", "values": {"static_permittivity": 13.6, "electronic_permittivity": 7.68, "ionic_permittivity": 5.92, "refractive_index": 2.77, "principal_refractive_indices": [2.233, 3.004, 3.004], "birefringence": 0.771, "reflectance_below_the_gap": 0.221, "electronic_polarisability_Å3_per_formula_unit": 15.2, "static_permittivity_tensor": [[15.4, 0, 0], [0, 15.4, 0], [0, 0, 9.92]], "electronic_permittivity_tensor": [[9.02, 0, 0], [0, 9.02, 0], [0, 0, 4.99]], "born_charges_e": [{"site": "Ba", "mean": 2.74, "tensor": [[2.65, 0, 0], [0, 2.65, 0], [0, 0, 2.93]]}, {"site": "Ga", "mean": 2.57, "tensor": [[2.94, 0, 0], [0, 2.94, 0], [0, 0, 1.81]]}, {"site": "As", "mean": -2.51, "tensor": [[-3.04, 0, 0], [0, -3.04, 0], [0, 0, -1.44]]}, {"site": "O", "mean": -2.8, "tensor": [[-2.55, 0, 0], [0, -2.55, 0], [0, 0, -3.31]]}], "infrared_active_frequencies_cm-1": [86, 126, 210, 211, 296, 571], "permittivity_that_each_adds": [0.51, 1.26, 1.89, 0.0, 1.87, 0.39], "other_optical_frequencies_cm-1": [49, 73, 88, 125, 209, 214, 300, 637], "highest_polar_longitudinal_frequency_cm-1": 636}, "structure": {"cell": {"a": 4.153, "c": 12.34}, "sites": [["Ba", "2b", "1/3", "2/3", 0], ["Ga", "2a", 0, 0, 0.222], ["As", "2b", "1/3", "2/3", 0.2901], ["O", "2a", 0, 0, 0.0718]], "relaxed_in": "r²SCAN", "starting_structure": "a guess, made by putting other elements into another crystal's structure, and relaxing or resizing it with learned potentials"}, "ground_state": {"method": "r²SCAN", "program": "dft", "energy_above_hull_meV_per_atom": 0, "magnetic_order": "none"}, "notes_on_the_results": {"notes": ["The k-mesh may be coarse for the vibrations. It wasn't refined further, since a small error in their forces would change the static permittivity by under 4%.", "The least direct gap is only 1.35 eV in r²SCAN, whose gaps are usually too narrow, so the electronic permittivity and the figures that grow with it may be too large. In our tests r²SCAN's ε∞ was 7% above measurement in GaAs, but 29% in Cu₂O, whose band edge has d states.", "Of the 5.92 that the ions add to the mean permittivity, 1.89 comes from the vibration at 210 cm⁻¹ (kinetic energy 52% Ga and 48% As), 1.87 from that at 296 cm⁻¹ (94% O) and 1.26 from that at 126 cm⁻¹ (51% Ba and 37% As). The lowest vibration that adds 0.1 or more is at 86 cm⁻¹ (48% Ba, 27% As and 24% Ga), and adds 0.51. The polar vibrations' mean frequency, weighted by what each adds and taken over inverse squares, is 166 cm⁻¹.", "The lowest optical vibration's kinetic energy is 53% Ba, 23% Ga and 19% As, and the highest one's 86% O and 13% Ga."]}, "run_times": {"this_property": ["r²SCAN DFPT Γ-point phonons, permittivity and Born charges with their ground state (8 atoms, 192 k-points, 980-point k-mesh for the density and further k-points of its own for the field's response): 79 s on 16 vCPUs (AMD EPYC)."]}}